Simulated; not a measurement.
{"formula": "PdGeRuO6", "space_group": "P4_2nm", "property": "magnetic ground state among collinear orders", "method": {"name": "r²SCAN", "program": "dft", "known_error": "On insulators without a U in our tests, it told rightly whether a magnet has a net moment or is an antiferromagnet in 124 of 135, missed measured ordered moments by 0.4 μB on average, and gave an order to 9 of 22 that really have none. Its competing phases and elements may have used any of our builds. Put on one zero, their energies agreed within 0.13 meV per atom in nine of ten, but about one magnetic run in fifty ended in another state."}, "notes": ["The moments are spins alone, and a site's is that within a sphere whose radius is about 0.4 of its atom's shortest bond. That holds only a third to three quarters of a 4d or 5d ion's spin.", "A label such as O1 counts that element's sites, in the structure's order."], "caution": "Some of these results are doubtful; see the notes after them.", "values": {"magnetic_order": "antiferromagnetic", "kind_of_order_is_decided_in_this_method": true, "net_moment_μB_per_formula_unit": 0.0, "site_moments_μB": {"Ru": [1.06, -1.06], "O1": [0.09, -0.09], "O2": [0.06, -0.06], "O3": [0.08, -0.08]}, "list_of_orders": [{"order": "the ground state's order (spins opposed in half of the Ru–Ru pairs at 4.49 Å and half at 5.55 Å)", "energy_meV_per_magnetic_atom": -14.1}, {"order": "spins opposed in all of the Ru–Ru pairs at 4.49 Å and half at 5.55 Å", "energy_meV_per_magnetic_atom": -13.5}, {"order": "spins opposed in none of the Ru–Ru pairs at 4.49 Å and all at 5.55 Å", "energy_meV_per_magnetic_atom": -10.8}, {"order": "spins opposed in none of the Ru–Ru pairs at 4.49 Å and half at 5.55 Å", "energy_meV_per_magnetic_atom": -5.8}, {"order": "parallel spins", "energy_meV_per_magnetic_atom": 0}]}, "structure": {"cell": {"a": 4.494, "c": 9.102}, "sites": [["Pd", "2a", 0, 0, 0], ["Ge", "2a", 0, 0, 0.3329], ["Ru", "2a", 0, 0, 0.6648], ["O", "4c", 0.1872, 0.1872, 0.4945], ["O", "4c", 0.1924, 0.1924, 0.1743], ["O", "4c", 0.1997, 0.1997, 0.8313]], "relaxed_in": "r²SCAN", "starting_structure": "a calculated one from the Alexandria database"}, "ground_state": {"method": "r²SCAN", "program": "dft", "energy_above_hull_meV_per_atom": 26}, "notes_on_the_results": {"notes": ["By their coarse meshes of k-points, the list's energies can be several meV off.", "Spins are opposed in half of the Ru–Ru pairs at 4.49 Å and in half at 5.55 Å. The spins form (100) layers 2.2 Å apart, two up and two down.", "This is the lowest state found from eight collinear starts. The list's distances and energies, per Ru, are from rougher runs with fewer k-points, on the structure relaxed from parallel spins. With the full k-points, and relaxed only where that promised a gain, this state lies 14.0 meV per Ru below parallel spins. Relaxing this order promised next to no gain, so its structure is the one to which the parallel start relaxed. The list leaves out the state without moments, which lies at +393.", "Without a U, the gap in r²SCAN of a compound with moments on an open d shell can be several times too narrow.", "The ground state leaves out spin–orbit coupling, which is strong on Ru, and can change or remove the moments, and with them the order and any gap."]}}